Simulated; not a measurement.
{"formula": "MgPtIn2", "space_group": "Cmcm", "property": "electric field gradients and quadrupole couplings", "method": {"name": "r²SCAN", "program": "dft", "known_error": "These runs use's own PAW data, which differ from the ground state's."}, "notes": ["The gradients are for atoms at rest. Vzz is the tensor's principal value of largest size. A coupling is the size of eQVzz/h, for the isotope's tabulated quadrupole moment Q (Stone, IAEA, INDC(NDS)-0833, 2021).", "Spin–orbit coupling is left out, which can move the gradients at and beside Pt and In. In our tests it moved some heavy elements' by next to nothing, and Bi's in Bi₂Se₃ by over half.", "We haven't compared a gradient at Pt with measurement, so the known error doesn't cover it."], "caution": "Some of these results are doubtful; see the notes after them.", "values": {"sites": {"Mg": {"Vzz_1e21_V_per_m2": -2.27, "asymmetry": 0.99, "isotope": "25Mg", "quadrupole_coupling_size_MHz": 10.9, "highest_NQR_line_MHz": 2.89}, "Pt": {"Vzz_1e21_V_per_m2": -9.23, "asymmetry": 0.08, "Vzz_axis": "along c"}, "In": {"Vzz_1e21_V_per_m2": 4.79, "asymmetry": 0.93, "isotope": "115In", "quadrupole_coupling_size_MHz": 89.4, "highest_NQR_line_MHz": 13.8}}}, "structure": {"cell": {"a": 4.08, "b": 9.675, "c": 8.394}, "sites": [["Mg", "4c", 0, 0.0661, 0.25], ["Pt", "4c", 0, 0.7768, 0.25], ["In", "8f", 0, 0.3581, 0.0498]], "relaxed_in": "r²SCAN", "starting_structure": "a calculated one from the Alexandria database"}, "ground_state": {"method": "r²SCAN", "program": "dft", "energy_above_hull_meV_per_atom": 14, "magnetic_order": "none"}, "notes_on_the_results": {"notes": ["By Löwdin's projections in the DFT code, Pt's d orbitals hold 9.20 electrons, and dxy + dx²−y² − (dxz + dyz)/2 − dz² is +0.07, with z along the axis of Vzz. These counts move charge from anions to cations, so they compare only between sites with like neighbours, and to about 0.03 electron. A positive imbalance makes Vzz more positive, but uneven p orbitals, which aren't counted, often outweigh it.", "The gradient at Pt is what is left of large parts that cancel.", "At Mg and In, a coarser mesh of k-points may change the gradient by up to a quarter, or by 0.04 × 10²¹ V/m² where it is small.", "Where the asymmetry is near 1, Vzz's sign and axis say little."]}, "run_times": {"this_property": ["r²SCAN single point with electric field gradients (8 atoms, 2,520 k-points): 2.5 min on 4 vCPUs (Intel Xeon).", "r²SCAN single point with electric field gradients on a coarser k-mesh as a check (8 atoms, 1,152 k-points): 67 s on 4 vCPUs (Intel Xeon).", "r²SCAN single point (8 atoms, 576 k-points): 30 s on 4 vCPUs (AMD EPYC).", "Together these used 16 vCPU-minutes."]}}